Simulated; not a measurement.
{"material": "amorphous Ga₀.₆Zr₀.₄O₁.₂₄N₀.₃₁ on Si", "family": "amorphous insulators on silicon, germanium and other cubic channels", "design": {"channel": "Si", "host": "Ga", "guest": "Zr", "share": 0.4, "nitrogen": 0.2}, "what": "one cell of amorphous Ga₀.₆Zr₀.₄O₁.₂₄N₀.₃₁", "formula": "Ga27Zr18N13O57", "method": "Quenched from the melt with the learned potential PET-MAD, which also gave the vibrations, and relaxed with its cell in r²SCAN (our DFT code). The gap with vibrations is from one snapshot, so its difference from the gap at rest is noisy. A gap is at Γ. It passes over one filled level for every 20 anions, and up to as many empty ones that are spread over fewer than ten atoms. The optical permittivity is from r²SCAN in VASP.", "check_against_measurements": {"summary": "This method failed its check, against internal photoemission from one group on 12 channels and photoemission from seven groups on silicon. Between channels, a change in the insulator's conduction edge over the channel's valence edge was 0.68 eV off (root mean square), where 0.5 was allowed and predicting no change gives 0.70. A change of insulator was 0.69 eV off for electrons, against 0.64, and 0.87 for holes, against 0.92. Without silica, both were about twice as far off as predicting no change. Against internal photoemission, the conduction edges of insulators other than silica lay 0.5 eV too low on silicon, on average, and 0.5 eV too high on germanium. Barriers for holes were 0.7 eV too high on average, and Al₂O₃'s and HfO₂'s on silicon 0.9 to 2.3 eV too high. Nine of the alloy channels weren't compared, SiGe among them. The channel's gap, which the barrier for electrons subtracts, is unchecked, as are the density, the permittivity and the bonds.", "properties": {}}, "caveats": ["By our own rule, a cell is partly crystallised if its cations' strongest Bragg peak is over half a perfect crystal's. Glassy ones have 0.15 to 0.4 of it, and some lie between.", "The hybrid's gaps of these glasses can miss those of real films by about 2 eV either way. Silica's is 9.9 eV against a measured 8.9 (Afanas'ev and Stesmans, 2000)."], "quench_ps": 14.4, "partly_crystallised": false, "density_g_cm3": 5.024, "optical_permittivity_zz": 4.342, "gap_ev": {"r2scan": 2.843, "hse06": 3.786, "dielectric_dependent_pbe0": 4.35, "dielectric_dependent_pbe0_with_vibrations": 4.061}, "cations": {"Ga": {"anions_around": 4.259, "median_bond_angstrom": 1.904}, "Zr": {"anions_around": 6.444, "median_bond_angstrom": 2.149}}, "largest_force_left_ev_angstrom": 0.062, "structure_from_learned_potential": {"lattice_angstrom": [[11.568, 0.0, 0.0], [0.0, 11.568, 0.0], [0.0, 0.0, 11.568]], "sites_fractional": [["N", 0.3139, 0.8941, 0.4041], ["O", 0.9608, 0.3892, 0.82], ["O", 0.5862, 0.0477, 0.4608], ["O", 0.714, 0.8127, 0.8663], ["Ga", 0.1215, 0.9217, 0.0935], ["Ga", 0.441, 0.8711, 0.3073], ["Ga", 0.8605, 0.4951, 0.8796], ["Ga", 0.7363, 0.0065, 0.4061], ["O", 0.6138, 0.2774, 0.4176], ["O", 0.3748, 0.9231, 0.6409], ["O", 0.2592, 0.3283, 0.8663], ["Ga", 0.5981, 0.4202, 0.9384], ["Zr", 0.3833, 0.1946, 0.8397], ["O", 0.8316, 0.0521, 0.8173], ["Ga", 0.841, 0.511, 0.2958], ["Zr", 0.5185, 0.1635, 0.3225], ["Ga", 0.3042, 0.8029, 0.5371], ["O", 0.0331, 0.9984, 0.3425], ["O", 0.057, 0.8052, 0.1987], ["Ga", 0.9349, 0.8968, 0.2618], ["O", 0.1563, 0.687, 0.45], ["Ga", 0.4573, 0.2651, 0.0898], ["O", 0.131, 0.2022, 0.2876], ["Ga", 0.3781, 0.4763, 0.2313], ["O", 0.2062, 0.7765, 0.6635], ["O", 0.7125, 0.2438, 0.6391], ["Ga", 0.5768, 0.3302, 0.6704], ["Zr", 0.0965, 0.3825, 0.252], ["O", 0.3722, 0.149, 0.4447], ["O", 0.9773, 0.9812, 0.0609], ["N", 0.5401, 0.2638, 0.9425], ["O", 0.1793, 0.3861, 0.4114], ["O", 0.9379, 0.6844, 0.6069], ["Ga", 0.4106, 0.6039, 0.403], ["O", 0.3157, 0.6519, 0.0321], ["O", 0.7684, 0.5636, 0.7658], ["N", 0.6075, 0.583, 0.9858], ["O", 0.3962, 0.8408, 0.1574], ["O", 0.9778, 0.3357, 0.0986], ["Ga", 0.6504, 0.9458, 0.1494], ["Zr", 0.2147, 0.0298, 0.3624], ["Zr", 0.2724, 0.4978, 0.9971], ["O", 0.4661, 0.8207, 0.9439], ["Zr", 0.3769, 0.9632, 0.0334], ["N", 0.4568, 0.2203, 0.6743], ["O", 0.5671, 0.7015, 0.7172], ["O", 0.1894, 0.3064, 0.0897], ["N", 0.5914, 0.4759, 0.5863], ["Zr", 0.7623, 0.5516, 0.5884], ["O", 0.9278, 0.7784, 0.3802], ["Zr", 0.0847, 0.1316, 0.6909], ["Ga", 0.6744, 0.6641, 0.852], ["Zr", 0.0777, 0.3216, 0.9526], ["O", 0.3271, 0.545, 0.8211], ["O", 0.6122, 0.0114, 0.6977], ["O", 0.7582, 0.3832, 0.9407], ["O", 0.9341, 0.1716, 0.5984], ["O", 0.778, 0.6485, 0.2318], ["Zr", 0.7789, 0.0809, 0.6637], ["Ga", 0.0979, 0.6716, 0.6013], ["O", 0.6208, 0.7879, 0.1441], ["Zr", 0.7889, 0.299, 0.4739], ["O", 0.0848, 0.9655, 0.7305], ["Ga", 0.0564, 0.6912, 0.3242], ["O", 0.0355, 0.1648, 0.8752], ["O", 0.8064, 0.9412, 0.5459], ["N", 0.7419, 0.4752, 0.4154], ["O", 0.3765, 0.2311, 0.2322], ["Zr", 0.4534, 0.5613, 0.6986], ["O", 0.5419, 0.4382, 0.7911], ["N", 0.7677, 0.918, 0.2693], ["O", 0.9988, 0.5432, 0.2866], ["Ga", 0.7434, 0.5853, 0.0853], ["Ga", 0.6913, 0.7656, 0.288], ["O", 0.8063, 0.1692, 0.0368], ["O", 0.1432, 0.1139, 0.5129], ["Ga", 0.2404, 0.1718, 0.155], ["O", 0.5697, 0.806, 0.391], ["N", 0.8167, 0.1419, 0.4014], ["O", 0.8622, 0.6079, 0.9857], ["O", 0.9468, 0.3256, 0.3693], ["Ga", 0.8224, 0.324, 0.0777], ["Ga", 0.8667, 0.7969, 0.5254], ["Zr", 0.585, 0.9181, 0.8569], ["Ga", 0.2326, 0.4367, 0.7395], ["Ga", 0.6462, 0.161, 0.0144], ["Ga", 0.5687, 0.745, 0.5487], ["O", 0.1121, 0.4904, 0.9511], ["O", 0.2222, 0.4932, 0.1968], ["N", 0.2348, 0.0105, 0.176], ["Zr", 0.2445, 0.9289, 0.7749], ["Ga", 0.0101, 0.4092, 0.6693], ["O", 0.5969, 0.2162, 0.1684], ["N", 0.4523, 0.6251, 0.2518], ["Ga", 0.5811, 0.4367, 0.4246], ["N", 0.6024, 0.0076, 0.0104], ["N", 0.4182, 0.4326, 0.3885], ["O", 0.4218, 0.4225, 0.0847], ["O", 0.1385, 0.3115, 0.6626], ["O", 0.7671, 0.4394, 0.1685], ["Ga", 0.918, 0.0774, 0.9504], ["Zr", 0.4698, 0.0637, 0.5925], ["O", 0.7229, 0.7133, 0.523], ["O", 0.8812, 0.4221, 0.5858], ["O", 0.3401, 0.4396, 0.6178], ["Zr", 0.9949, 0.1606, 0.4121], ["O", 0.2525, 0.1077, 0.7448], ["O", 0.5231, 0.0022, 0.2466], ["Zr", 0.3033, 0.321, 0.4935], ["Zr", 0.4728, 0.6949, 0.0831], ["O", 0.4123, 0.0151, 0.8533], ["O", 0.2206, 0.9091, 0.955], ["O", 0.3535, 0.1471, 0.0233], ["O", 0.1122, 0.533, 0.6793], ["N", 0.4179, 0.6792, 0.5428]]}, "structure_after_r2scan": {"lattice_angstrom": [[11.321, -0.02, 0.165], [-0.02, 11.926, 0.142], [0.165, 0.142, 11.31]], "sites_fractional": [["N", 0.3112, 0.9027, 0.4234], ["O", 0.958, 0.3775, 0.8164], ["O", 0.573, 0.0462, 0.4552], ["O", 0.7076, 0.8086, 0.8443], ["Ga", 0.1309, 0.9269, 0.0976], ["Ga", 0.4327, 0.879, 0.311], ["Ga", 0.8639, 0.4887, 0.8764], ["Ga", 0.7318, 0.0023, 0.4158], ["O", 0.6055, 0.2837, 0.4087], ["O", 0.3995, 0.901, 0.6612], ["O", 0.2545, 0.3049, 0.8555], ["Ga", 0.5901, 0.4284, 0.9488], ["Zr", 0.39, 0.1937, 0.8421], ["O", 0.826, 0.0498, 0.8261], ["Ga", 0.835, 0.5218, 0.2922], ["Zr", 0.5155, 0.1642, 0.3248], ["Ga", 0.3209, 0.8058, 0.5547], ["O", 0.0279, 0.0017, 0.3542], ["O", 0.068, 0.8082, 0.1942], ["Ga", 0.9418, 0.9036, 0.2568], ["O", 0.1754, 0.6594, 0.4321], ["Ga", 0.4576, 0.266, 0.09], ["O", 0.1181, 0.2047, 0.2825], ["Ga", 0.3822, 0.477, 0.2317], ["O", 0.1967, 0.7769, 0.6613], ["O", 0.7224, 0.2457, 0.6491], ["Ga", 0.5842, 0.3261, 0.6857], ["Zr", 0.0896, 0.3807, 0.2518], ["O", 0.3688, 0.1531, 0.4502], ["O", 0.9773, 0.9846, 0.0778], ["N", 0.5417, 0.2649, 0.9379], ["O", 0.1627, 0.3791, 0.4138], ["O", 0.9402, 0.6805, 0.5963], ["Ga", 0.3505, 0.6056, 0.4038], ["O", 0.3172, 0.6544, 0.0234], ["O", 0.7785, 0.5616, 0.7624], ["N", 0.6081, 0.592, 0.985], ["O", 0.3814, 0.839, 0.1653], ["O", 0.9748, 0.3469, 0.0972], ["Ga", 0.6534, 0.949, 0.1533], ["Zr", 0.2131, 0.0315, 0.3701], ["Zr", 0.2747, 0.5039, 0.004], ["O", 0.4713, 0.834, 0.9498], ["Zr", 0.3932, 0.9721, 0.0476], ["N", 0.4637, 0.2209, 0.6744], ["O", 0.5943, 0.672, 0.6859], ["O", 0.1906, 0.3114, 0.0888], ["N", 0.5907, 0.4591, 0.5846], ["Zr", 0.7527, 0.5554, 0.5822], ["O", 0.9426, 0.7818, 0.3755], ["Zr", 0.1, 0.1312, 0.6992], ["Ga", 0.6756, 0.6617, 0.8402], ["Zr", 0.078, 0.3161, 0.9492], ["O", 0.3393, 0.533, 0.8249], ["O", 0.6124, 0.0232, 0.6954], ["O", 0.7519, 0.3865, 0.9459], ["O", 0.9486, 0.1621, 0.614], ["O", 0.7815, 0.657, 0.2232], ["Zr", 0.7846, 0.0841, 0.6597], ["Ga", 0.103, 0.666, 0.5947], ["O", 0.6179, 0.797, 0.151], ["Zr", 0.7761, 0.3079, 0.4747], ["O", 0.0933, 0.9704, 0.7465], ["Ga", 0.0616, 0.6875, 0.3127], ["O", 0.0438, 0.1596, 0.8841], ["O", 0.8005, 0.9289, 0.5526], ["N", 0.7318, 0.4786, 0.4117], ["O", 0.3733, 0.2371, 0.2357], ["Zr", 0.4559, 0.5453, 0.6846], ["O", 0.5517, 0.4412, 0.7953], ["N", 0.7702, 0.9217, 0.2746], ["O", 0.9977, 0.5437, 0.2846], ["Ga", 0.7479, 0.5898, 0.0783], ["Ga", 0.6973, 0.7688, 0.294], ["O", 0.812, 0.1775, 0.0397], ["O", 0.1463, 0.1284, 0.5103], ["Ga", 0.2364, 0.176, 0.1579], ["O", 0.5634, 0.8181, 0.3888], ["N", 0.8055, 0.1369, 0.4435], ["O", 0.8795, 0.5959, 0.9835], ["O", 0.9307, 0.3169, 0.3654], ["Ga", 0.8157, 0.3295, 0.0843], ["Ga", 0.867, 0.794, 0.5199], ["Zr", 0.5939, 0.9282, 0.8546], ["Ga", 0.2257, 0.4391, 0.7536], ["Ga", 0.6509, 0.165, 0.0088], ["Ga", 0.5653, 0.7361, 0.5311], ["O", 0.1305, 0.4761, 0.913], ["O", 0.2209, 0.4925, 0.1916], ["N", 0.2364, 0.0186, 0.1845], ["Zr", 0.2536, 0.9238, 0.7832], ["Ga", 0.0081, 0.4063, 0.6597], ["O", 0.6013, 0.2187, 0.1663], ["N", 0.4342, 0.6275, 0.255], ["Ga", 0.5643, 0.4396, 0.4207], ["N", 0.6098, 0.014, 0.011], ["N", 0.3984, 0.4371, 0.3939], ["O", 0.4316, 0.4238, 0.0784], ["O", 0.1394, 0.311, 0.6557], ["O", 0.7604, 0.4478, 0.1692], ["Ga", 0.9165, 0.0761, 0.9572], ["Zr", 0.4571, 0.0658, 0.6011], ["O", 0.7259, 0.7081, 0.4829], ["O", 0.8758, 0.4266, 0.579], ["O", 0.3348, 0.4317, 0.6221], ["Zr", 0.9883, 0.16, 0.4203], ["O", 0.2787, 0.0907, 0.7117], ["O", 0.5073, 0.0077, 0.2327], ["Zr", 0.2848, 0.3141, 0.5039], ["Zr", 0.4709, 0.703, 0.09], ["O", 0.4168, 0.0205, 0.8587], ["O", 0.2302, 0.9169, 0.9638], ["O", 0.3552, 0.1486, 0.0299], ["O", 0.111, 0.5284, 0.6711], ["N", 0.4117, 0.6719, 0.5404]]}, "run_times": ["r²SCAN and HSE06 on the channel's crystal in our DFT code (8 atoms): 26 s on 16 vCPUs (Intel Xeon).", "melt, quench and vibrations of the glass with PET-MAD, 6 runs (115 atoms): 1,080 to 1,860 s each on 4 vCPUs (Intel Xeon).", "r²SCAN relaxation of the glass in our DFT code, 6 runs (115 atoms): 143 to 589 s each on 16 vCPUs (AMD EPYC, Intel Xeon).", "levels of the glass in our DFT code, once with HSE06 and twice with dielectric-dependent PBE0, 6 runs (115 atoms): 314 to 599 s each on 16 vCPUs (AMD EPYC, Intel Xeon).", "melt and quench of the insulator on the channel with PET-MAD, 10 runs (230 atoms): 1,176 to 1,352 s each on 16 vCPUs (AMD EPYC, Intel Xeon).", "r²SCAN relaxation of the stack in our DFT code, 10 runs (230 atoms): 109 to 415 s each on 16 vCPUs (AMD EPYC, Intel Xeon)."]}